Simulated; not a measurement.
{"property": "binding of a point defect to a dislocation", "host": "GaAs", "host_structure": "zinc-blende", "dislocation": "Lomer edge dislocation", "burgers_vector": "1/2⟨110⟩, 4.01 Å long", "line": "⟨110⟩", "glide_plane": "{001}", "core": "As core", "form": "5/7 ring (rings as seen along the line)", "defect": "Ni in place of Ga", "series": ["Substitutes for Ga, and its vacancy, at the Lomer edge dislocation (As core) in GaAs, by defect", "Ni in place of Ga at the dislocations of GaAs, by dislocation"], "definition": "The defect's energy in the perfect crystal less that at its best place found at the core, each over the same cell without it, so that a positive value means attraction. The defect is defined by the atoms added and removed, and may take any shape. The main value has the Fermi level 47% of the way up each method's own gap, which is about as near to the middle as the clean cores stay neutral in HSE06, and on each side the charge that HSE06 makes stable there, among those found. The cores' own bands keep their filling.", "cell": "A periodic cell of 560 atoms, 16.0 Å long along the line, has two straight dislocations of opposite sign. Each lies 20 Å from the nearest other, and the cell was strained to cancel its mean stress, except along the line. The two cores are chemically unlike, and can carry opposite charges, which shifts each one's electrostatic potential. One dislocation takes the defect.", "method": "Plane-wave PAW DFT in our DFT code, at 0 K, with no vibrations or spin–orbit coupling. Every run has a cutoff of 330 eV (the middle of its fade, and below the program's default for many elements), with our DFT code's larger frozen core for As, and Gaussian smearing of 0.01 eV. r²SCAN relaxed the structures, at its own lattice. The values in HSE06 and a dielectric-dependent r²SCAN hybrid (8.6% exact exchange, which is 1/ε∞ in r²SCAN) are single points on those. Each supercell's energy follows our DFT code's search for lower electronic states, magnetic ones included. The reference is a perfect supercell of 576 atoms with the same length along the line. Forces are under 0.02 eV/Å, at the k-point (¼, ¼, ¼). Charged cells have Kumagai and Oba's correction, with r²SCAN's static permittivity (a mean of 13.7), and the two cells are aligned by the potential at the atoms farthest from the cores. A charge counts only where our own test finds its carriers bound to the defect, and not spread through the cell or along a core. A carrier that only a hybrid's own relaxation would trap is missed.", "search": "At the core the learned potential PET-OMat made 56 relaxations, from unlike sites and from random leaps. At each charge of the main search another learned potential relaxed 36 starts. DFT relaxed 17 structures: the lowest of those and some sites picked for their strain or bonding, and at other charges its own lowest and some with a bond opened. The perfect crystal was searched likewise, with 4 in DFT.", "known_errors": "This kind of calculation missed its small check against measurements. In Si, r²SCAN binds neutral O 44% and neutral B 90% more strongly than measured, and neutral Au 53% more weakly, though measurements average over sites. A weaker check of sites, mostly against images of nitride alloys, passed with 9 of 10: in eight cases in GaN, AlN and diamond (four from one experiment) r²SCAN puts the solute on the observed side of the core, as its size alone would, and in GaN it picks the dislocation that gathers more Al, but not the one that gathers more Mg. Binding energies in other hosts, and the charge levels, are unchecked. In 15 repeats, a cell with 1.8 times the atoms changed r²SCAN's binding by 0.025 eV (3%) on average, and by up to 0.08 eV (20%) for a charged dopant in GaAs. In 5, a longer line changed it by 0.016 eV (1%) on average. In 29 random cases, two searches from different seeds, one twice as wide and neither with exchanges of atoms, gave main values within 0.05 eV in 25. For a vacancy and an interstitial in SiC they differed by 0.6 and 0.7 eV (19 and 66%). In 6 cases the energy at some charge differed by over 0.1 eV, so the other charges and the levels are less sure. On 67 bindings in 14 semiconductors, r²SCAN in VASP differed by 0.024 eV (2%) on average, and at most by 0.18 eV (43%), for Cu in InP. That leaves out five in which VASP ended in another spin state, and those in which it gave no value. In 58 tests of r²SCAN, PBEsol and RPBE on small cells, these settings gave forces within 0.5% of those at 600 eV with the default cores.", "doubts": ["A charged defect's binding here includes the electrostatic potential of a charged line, which depends on the distance to the other core, and in a real crystal on its screening.", "Some of these results are doubtful; see the notes after them."], "charge": {"in_the_perfect_crystal": -1}, "binding_energy_eV": {"r²SCAN": 0.77, "HSE06": 0.8, "dielectric-dependent r²SCAN hybrid": 0.79}, "by_charge": {"+1": {"r²SCAN at the core": "leaves holes in a band", "r²SCAN in the perfect crystal": "leaves holes in a band"}, "0": {"r²SCAN at the core": "leaves holes in a band", "r²SCAN in the perfect crystal": "4 As at 2.35 Å, 3.0 μB"}, "−1": {"r²SCAN at the core": "4 As at 2.34–2.50 Å, 2.0 μB", "r²SCAN in the perfect crystal": "4 As at 2.35–2.37 Å, 2.0 μB"}, "−2": {"r²SCAN at the core": "4 As at 2.38–2.51 Å, 1.0 μB", "r²SCAN in the perfect crystal": "4 As at 2.32–2.35 Å, 1.0 μB, and metastable, as freeing carriers to a band gains 0.08 eV"}, "−3": {"r²SCAN at the core": "4 As at 2.31–2.41 Å, 0.0 μB, but not stable while the clean core is neutral, so the core itself may hold these carriers", "r²SCAN in the perfect crystal": "not calculated"}}, "charge_levels": {"about": "Transitions between the charges that count, in eV above the perfect crystal's valence edge, so with no shallow, hydrogen-like ones. HSE06 has only the charges that r²SCAN makes stable in or near its gap, at the core or in the crystal. The core's are given only within the window in which the clean core stays neutral, as judged by the clean array's bands and by opening a bond to trap two carriers.", "r²SCAN": {"crystal's_gap": 0.96, "in_the_perfect_crystal": {"0/−1": 0.29}, "window": [0.24, 0.37], "at_the_core": "none found", "binding_eV_with_the_Fermi_level_at_the_window's_ends": [0.72, 0.77]}, "HSE06": {"crystal's_gap": 1.36, "in_the_perfect_crystal": {"0/−1": 0.11, "−1/−2": 1.26}, "window": [0.28, 0.69], "at_the_core": {"−1/−2": 0.65}, "binding_eV_with_the_Fermi_level_at_the_window's_ends": [0.8, 0.83]}}, "structures_in_r²SCAN": {"about": "Of the main states. Atoms are given in Å from the guest, with z along the line, and at the core y normal to {001}. The crystal's nearest neighbours are 2.45 Å apart. A Löwdin charge depends on its basis, and suits only a comparison of the two places.", "clean_core": {"period_ang": 4.01, "in_8.02_ang_of_line": {"rings_of_3_4_5_or_7_atoms": {"5": 4, "7": 4}, "atoms_without_their_four_usual_neighbours": {"As bonded to 1 As and 3 Ga": 4}}, "shortest_and_longest_bonds_ang": {"Ga–As": [2.36, 2.66], "As–As": [2.49, 2.49]}, "least_and_greatest_bond_angle_deg": [93, 127]}, "at_the_core": {"ang_from_the_core's_middle": 2.9, "side": "level with its middle", "clean_site's_Voronoi_volume_percent_over_the_crystal's": 7.7, "clean_site's_neighbours": {"As": 4}, "electron's_potential_energy_at_the_clean_site_over_the_far_atoms'_eV": -0.5, "nearest_atoms": "4 As at 2.34–2.50 Å", "ang_off_its_site": 0.12, "host_atoms_that_moved_over_0.3_bonds": 0, "Lowdin_charge_e": 0.78, "moment_added_to_the_cell_muB": 2.0, "guest's_Hirshfeld_moment_muB": 1.22, "charge_correction_eV": 0.05, "atoms": ["Ni 0.00 0.00 0.00", "As -1.51 1.78 0.00", "As -0.56 -1.38 -1.88", "As -0.55 -1.38 1.88", "As 2.06 1.41 0.00", "Ga 1.42 -2.90 -1.99", "Ga 1.42 -2.90 1.99", "Ga -1.07 3.21 -1.95", "Ga -1.07 3.21 1.96", "Ga -0.14 -0.08 -3.95", "Ga -0.14 -0.08 3.95", "Ga 3.95 -0.09 0.00", "Ga 2.61 2.79 -1.97", "Ga 2.61 2.79 1.97", "Ga -2.75 -2.76 2.00", "Ga -2.75 -2.76 -2.00", "As 3.63 -1.53 -1.99", "As 3.63 -1.53 1.99"]}, "in_the_perfect_crystal": {"nearest_atoms": "4 As at 2.35–2.37 Å", "ang_off_its_site": 0.1, "host_atoms_that_moved_over_0.3_bonds": 0, "Lowdin_charge_e": 0.81, "moment_added_to_the_cell_muB": 2.0, "guest's_Hirshfeld_moment_muB": 1.25, "charge_correction_eV": 0.05, "atoms": ["Ni 0.00 0.00 0.00", "As 1.12 -0.80 1.90", "As -0.07 2.36 -0.14", "As -2.25 -0.73 -0.14", "As 1.03 -0.73 -2.01", "Ga 0.00 0.00 3.91", "Ga -1.17 3.26 1.85", "Ga 3.42 0.00 1.94", "Ga -3.47 0.01 1.85", "Ga 2.21 3.26 -0.10", "Ga 1.14 -3.23 1.94", "Ga -2.34 -3.18 -0.10", "Ga 3.36 0.01 -2.08", "Ga 1.11 -3.18 -2.08", "Ga -0.03 0.01 -4.07", "Ga -3.50 0.01 -2.08", "Ga -1.19 3.29 -2.08"]}}, "notes_on_the_results": {"doubts": ["In r²SCAN the clean cell would itself take up charge at that Fermi level, so the neutral line isn't the true reference there.", "So whatever happens over about 5 Å from a core may owe more to the cell than to a lone dislocation."]}, "run_times": ["r²SCAN relaxation of the host alone in the dipole's cell, with a search for lower electronic states, in our DFT code (560 atoms): 49 s on one H200.", "a search of a defect's sites and shapes, with the learned potential PET-OMat, 2 runs (560 to 576 atoms): 169 to 195 s each on 16 vCPUs (AMD EPYC, Intel Xeon).", "r²SCAN relaxation of the defect in the dipole's cell, with a search for lower electronic states, in our DFT code, 17 runs (560 atoms): 93 to 174 s each on one H100.", "relaxations with a learned potential, and not DFT, 9 runs (560 to 576 atoms): 3 to 10 s each on one shared H100.", "HSE06 single point of the defect in the dipole's cell, with a search for lower electronic states, in our DFT code, 3 runs (560 atoms): 225 to 774 s each on one H100.", "HSE06 single point of the host alone in the dipole's cell, with a search for lower electronic states, in our DFT code (560 atoms): 83 s on one H200.", "r²SCAN relaxation of carriers that the clean core traps, in the dipole's cell, with a search for lower electronic states, in our DFT code (560 atoms): 52 s on one H100.", "r²SCAN relaxation of carriers that the clean core traps, in the dipole's cell, with a search for lower electronic states, in our DFT code (560 atoms): 59 s on one H200.", "dielectric-dependent r²SCAN hybrid single point of the defect in the dipole's cell, with a search for lower electronic states, in our DFT code (560 atoms): 257 s on one H100.", "dielectric-dependent r²SCAN hybrid single point of the host alone in the dipole's cell, with a search for lower electronic states, in our DFT code (560 atoms): 116 s on one H200.", "r²SCAN relaxation of the host alone in the perfect supercell, with a search for lower electronic states, in our DFT code (576 atoms): 41 s on one H100.", "r²SCAN relaxation of the defect in the perfect supercell, with a search for lower electronic states, in our DFT code, 4 runs (576 atoms): 97 to 126 s each on one H100.", "HSE06 single point of the defect in the perfect supercell, with a search for lower electronic states, in our DFT code, 3 runs (576 atoms): 352 to 444 s each on one H100.", "HSE06 single point of the host alone in the perfect supercell, with a search for lower electronic states, in our DFT code (576 atoms): 87 s on one H200.", "dielectric-dependent r²SCAN hybrid single point of the defect in the perfect supercell, with a search for lower electronic states, in our DFT code (576 atoms): 342 s on one H100.", "dielectric-dependent r²SCAN hybrid single point of the host alone in the perfect supercell, with a search for lower electronic states, in our DFT code (576 atoms): 114 s on one H200."]}